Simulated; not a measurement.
{"formula": "C18H16N2", "space_group": "P2_1/c", "property": "orbital make-up of the electronic states", "method": {"name": "r²SCAN+rVV10, with Löwdin's projections of the states", "program": "our DFT code", "known_error": "In our tests on 61 crystals, our DFT code and VASP agreed within 0.05 eV on a centre and 1 point on a share nine times in ten, but another choice of orbitals often changes a share by 10 to 60% of itself, and typically moves a centre by 0.1 eV, or by 0.3 for an early metal's d and 0.7 for a metal's p."}, "notes": ["Our DFT code projects the states on free atoms' orbitals, made orthogonal by Löwdin's method, and our own script averages over energy, so counts and shares are approximate.", "A shell's centre is the mean energy of the middle 80% of its filled states, over all its element's atoms, and its marks are the means around their 10% and 90% points. Its count includes its share of the bonds, so a formally empty shell has one too.", "Energies are from the valence-band top, and states are counted down to −12 eV. A shell may have gaps between its marks, so its centre is a mean and needn't be a level. Weight in a distant band can pull a mark far out, and the centre too.", "The shares of the highest filled and the lowest empty state are means over any states that are degenerate with them. Those within 0.3 eV can differ, since a flatter band nearby can outweigh that state.", "The rest of the states lies in shells that aren't named, such as most elements' outer s, or in no orbital, as between the atoms.", "The remaining notes are on the crystal's structure and ground state.", "In a crystal of molecules, the gap in r²SCAN+rVV10 was typically 35 to 45% narrower than by G₀W₀ in our tests."], "caution": "Some of these results are doubtful; see the notes after them.", "values": {"filled_shells": {"C 2p": {"electrons_per_atom": 2.8, "centre_eV": -5.65, "lower_mark_eV": -9.9, "upper_mark_eV": -1.7}, "H 1s": {"electrons_per_atom": 0.7, "centre_eV": -6.64, "lower_mark_eV": -10.4, "upper_mark_eV": -4.1}, "N 2p": {"electrons_per_atom": 3.0, "centre_eV": -6.23, "lower_mark_eV": -10.2, "upper_mark_eV": -1.2}}, "shares_within_0.3_eV_of_the_valence_band_top_percent": {"C 2p": 74, "N 2p": 22, "H 1s": 3, "the rest": 1}, "shares_within_0.3_eV_of_the_conduction_band_bottom_percent": {"C 2p": 88, "N 2p": 3, "H 1s": 1, "the rest": 7}, "shares_of_the_highest_filled_state_percent": {"C 2p": 70, "N 2p": 26, "H 1s": 2, "the rest": 1}, "shares_of_the_lowest_empty_state_percent": {"C 2p": 88, "N 2p": 3, "H 1s": 1, "the rest": 8}}, "structure": {"cell": {"a": 6.236, "b": 13.527, "c": 8.235, "beta": 113.61}, "sites": [["C", "4e", 0.0313, 0.1499, 0.4424], ["C", "4e", 0.0855, 0.5848, 0.1966], ["C", "4e", 0.0991, 0.7252, 0.0274], ["C", "4e", 0.1802, 0.0398, 0.8889], ["C", "4e", 0.2376, 0.5314, 0.8282], ["C", "4e", 0.3283, 0.5933, 0.3068], ["C", "4e", 0.3381, 0.7363, 0.1356], ["C", "4e", 0.3872, 0.512, 0.4306], ["C", "4e", 0.4524, 0.672, 0.2744], ["H", "4e", 0.0186, 0.7249, 0.4161], ["H", "4e", 0.1434, 0.106, 0.9459], ["H", "4e", 0.2158, 0.1404, 0.5258], ["H", "4e", 0.2475, 0.6028, 0.7707], ["H", "4e", 0.2915, 0.5407, 0.9706], ["H", "4e", 0.3549, 0.0204, 0.3031], ["H", "4e", 0.3636, 0.1834, 0.1452], ["H", "4e", 0.4349, 0.7038, 0.6089], ["N", "4e", 0.0009, 0.5037, 0.2506]], "relaxed_in": "r²SCAN+rVV10", "starting_structure": "a measured one from the Crystallography Open Database"}, "ground_state": {"method": "r²SCAN+rVV10", "program": "our DFT code", "energy_above_hull_meV_per_atom": 154, "magnetic_order": "none"}, "notes_on_the_results": {"notes": ["What a shell has below the lowest energy that is counted, as in the 2s bands of N, O and F, is left out, so its count can be short. That limit may run through a band here, so the marks and centres of H 1s and N 2p may depend on it."]}, "run_times": {"this_property": ["Our DFT code, r²SCAN+rVV10 single point with density of states (72 atoms, 60 k-points, 320-point k-mesh for the density of states): 2.9 min on 16 vCPUs (Intel Xeon)."]}}